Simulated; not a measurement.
{"what": "the Si 2p and N 1s XPS lines at a defect", "defect": "a vacancy of N", "place": "4.0 Å into the amorphous Si₃N₄ from interface 2, the N face, (000-1), of Al₀.₂₅Ga₀.₇₅N under Si₃N₄", "stack": "Si₃N₄ on the polar faces of Al₀.₂₅Ga₀.₇₅N", "series": ["XPS lines: the N vacancy in a stack of Si₃N₄ on the polar faces of Al₀.₂₅Ga₀.₇₅N, by its depth at interface 2, the N face, (000-1), of Al₀.₂₅Ga₀.₇₅N under Si₃N₄"], "model": "The clean cell has 292 atoms and is 11.5 × 11.5 Å in the plane. It repeats 12 Å of Al₀.₂₅Ga₀.₇₅N and 11 Å of amorphous Si₃N₄, with no vacuum. In the plane the Al₀.₂₅Ga₀.₇₅N has r²SCAN's lattice constant of GaN (a = 3.184 Å). About a quarter of each plane's cations are Al, at random, but its band edges are an ordered alloy's. The film is one small network of about 3.0 g/cm³, which stands in for the glass. 10% of its atoms are H, which its band edges and permittivity leave out. Interface 1 has ten Ga–N and three Al–N bonds to the film. Interface 2 has seven N–Si bonds to the film, with three threefold N atoms left unbonded to it. Both faces' bonding was chosen by counting electrons, to fill every bond and to offset the crystal's polarisation. In r²SCAN the highest filled level, which lies mostly on N in the film, is 0.5 eV over the channel's valence edge. The cell has one twofold N atom, five fourfold N atoms and one fivefold Si atom. The cell has the bonds of a model of Si₃N₄ on the polar faces of GaN. That is one of 48 networks that were annealed by switching bonds under a model of springs, with 21 H atoms on chosen sorts of site. The learned potential PET-MAD relaxed the lowest, and r²SCAN chose among eight for a low energy, a clean gap, a small field in the channel and a usual density. The cell was aged until 47 anneals and pushes with PET-MAD proposed nothing that r²SCAN put 0.01 eV lower. r²SCAN then relaxed its atoms and its period. A real interface has many local structures, and this is only one.", "method": "XPS binding energies by ΔSCF in VASP 6.6.1, with plane waves to 420 eV and PAW potentials, in the screened hybrid HSE06, the meta-GGA r²SCAN and the GGA PBEsol, each self-consistent. A binding energy is the total energy with one core electron taken from one atom, less the ground state's, with the atoms held. The valence electrons relax about the hole. The hole is spherical and has no spin, and the other core electrons are frozen, so there are no multiplets, spin–orbit splittings, satellites or widths. The structures were relaxed beforehand in our DFT code's HSE06. The runs have the one k-point (¼, ¼, ¼). The electron leaves the cell, and the hole's periodic images are removed by this study's own solution of Komsa and Pasquarello's model, with the layers' calculated optical permittivities. That leaves a lone hole at its nearest interface, with the thick layer on each side going on for ever, and with any layer of under 8.5 Å between them as it is. No layer has free carriers. The defect has the lowest form that a search found near its site, from starts that were built by rule or proposed by learned potentials. It's named as it was built, and its bonds show what it became. Only a few of the added and near atoms have a hole. Most near ones were picked for a bond to an added atom or for the largest change of their potential in our DFT code, so they aren't typical. Each charge has the spin that a search for lower electronic states found in our DFT code, and keeps it with the hole. Of the charges that stayed at the defect, those given are up to three that HSE06 has lowest as the Fermi level crosses the gap of Al₀.₂₅Ga₀.₇₅N, with the one at its top, and the neutral one of a bare O vacancy. None under −4 was tried, and those over +4 only for some impurities and added protons. The defect's own images are removed by that model too, with static permittivities, and its cell is lined up with the clean stack at the far atoms. The PAW files are Al_GW, Ga_d, H, N and Si_GW. VASP's warning from BRMIX comes once, as a charged cell's run starts from neutral atoms' densities, and is harmless there. Where mixing didn't settle, a run went on by direct minimisation, and any error from FEXCP is that first try's.", "known_errors": "Against measurements, this study's HSE06 values (r²SCAN's at metals) were off on average by 0.32 eV (28.4%) in 55 shifts of atoms at interfaces or defects (with the right sign in 50 of the 51 of 0.3 eV or more), 0.33 eV (12.1%) in 16 shifts between layers (with the right sign in 16 of the 16 of 0.3 eV or more) and 0.42 eV (42% of a typical shift of 1 eV) in 38 lines counted from another element's or from a metal's Fermi level. Our marks are 25% with nine right signs in ten for each of the first two groups, and 0.5 eV for the third. By those, the first misses. Without GeO₂'s values, whose miss led us to change Ge's PAW file, the first group was 0.29 eV (26.6%) off, and the first misses. 49 more measured values have no calculated one. A measured peak's assignment to a bonding is itself often inferred, and some were measured on another shell, as Ga's and Ge's 3d. Of the shifts in the first two groups, Si's 36 were 0.20 eV (10.8%) off. As a test of the frozen core, HSE06's shifts between gas molecules were set against all-electron ΔSCF in PySCF: Si 2p was, on average over 5 shifts, 0.26 eV (12%) too large; N 1s was, on average over 5 shifts, 0.07 eV (2%) off. In r²SCAN, a cell of twice the area moved six shifts in three clean stacks by up to 0.04 eV (4% of a shift of 1 eV), and a 4 × 4 mesh of k-points by up to 0.01. A shift between two layers includes this model's interface dipole. Its error can only be judged from the band offsets, which have the functional's own error too. In our DFT code's HSE06 its barrier for holes from Al₀.₂₅Ga₀.₇₅N into amorphous Si₃N₄, at its (0001) face, is 0.83 eV (19% of the latter layer's calculated gap) under one laboratory's measurement. Over this study's defects the size checks average 0.02, 0.03 and 0.07 eV at charges 0, ±1 and ±2 (about 9, 3 and 6% of the initial-state changes), though far-reaching forms have none. At ±3 and ±4, where few have one, the correction for the defect's images averages 0.4 eV (25%). No higher charge has one, so those are the least sure. ", "notes": ["With the defect in charge −1, the stack's own bond N179–H180 has broken."], "conventions": "A shift is positive where the binding energy is higher, and counts from a layer's mean line in the clean stack: Si 2p from that of the amorphous Si₃N₄ and N 1s from that of the Al₀.₂₅Ga₀.₇₅N. A mean line is that of the layer's regular inner atoms, with their mean initial state and the mean screening of up to three of them. A shift's initial-state part is that of the core's Kohn–Sham level in the ground state, and its final-state part is the rest, which comes from how the hole is screened. Each binding energy is calculated as a difference from the same line in a gas, and put on an absolute scale by the measured Si 2p at 107.3 eV in SiH₄ (as given in Ozaki, arXiv:1607.05544, 2016) and N 1s at 405.56 eV in NH₃ (as given in Huang, J. Chem. Theory Comput., 20, 7990, 2024). A shift uses no measured value. The valence edge of Al₀.₂₅Ga₀.₇₅N is its bulk's, at the layer's middle in the clean stack, in each functional's own bands, and a crystal's includes spin–orbit coupling. Its distance from this cell's last filled level is our DFT code's, with r²SCAN's for PBEsol. A measurement from the Fermi level is higher by that level's height over the edge. An IAO charge is an atom's charge in our DFT code's intrinsic atomic orbitals, in HSE06, without the hole. Atoms keep their numbers in the clean stack. A depth counts from the plane that divides two layers, which an interface's own atoms can lie on either side of. Interface 1 is the metal face, (0001), of Al₀.₂₅Ga₀.₇₅N under Si₃N₄. Interface 2 is the N face, (000-1), of Al₀.₂₅Ga₀.₇₅N under Si₃N₄. Added atoms follow the last. A change is an atom's binding energy with the defect, less its own in the clean stack. Places in Å count from the defect's centre, with z across the layers. In the model of the images the defect is three Gaussian charges of either sign, at that centre and 4 Å above and below it, which add up to its own and are fitted to the far atoms' levels. A size check is what a cell of twice the area, relaxed again, would add to a line's initial-state part, going by the potential at that atom in our DFT code's HSE06. The values don't include it.", "mean_lines_of_the_clean_stack": [{"line": "N 1s", "layer": "Al₀.₂₅Ga₀.₇₅N", "inner_atoms": 45, "of_which_a_hole_counts_in_the_mean": 1, "shift_eV": "the zero", "N 1s binding energy from the valence edge of Al₀.₂₅Ga₀.₇₅N, eV": {"HSE06": 395.01, "r²SCAN": 395.48, "PBEsol": 395.91}, "standard_deviation_of_their_initial_state_shifts_in_PBEsol_eV": 0.23, "slope_of_the_layer's_initial_state_shifts_along_z_in_PBEsol_eV_per_nm": -0.14, "part of the line that is screening by the other layers, in the continuum model, eV": 0.01}, {"line": "Si 2p", "layer": "amorphous Si₃N₄", "inner_atoms": 28, "of_which_a_hole_counts_in_the_mean": 3, "shift_eV": "the zero", "Si 2p binding energy from the valence edge of Al₀.₂₅Ga₀.₇₅N, eV": {"HSE06": 99.85, "r²SCAN": 100.35, "PBEsol": 100.45}, "standard_deviation_of_their_initial_state_shifts_in_PBEsol_eV": 0.46, "slope_of_the_layer's_initial_state_shifts_along_z_in_PBEsol_eV_per_nm": 0.28, "part of the line that is screening by the other layers, in the continuum model, eV": -0.02}, {"line": "N 1s", "layer": "amorphous Si₃N₄", "inner_atoms": 38, "of_which_a_hole_counts_in_the_mean": 3, "shift_eV": {"HSE06": 0.16, "r²SCAN": 0.19, "PBEsol": 0.14}, "N 1s binding energy from the valence edge of Al₀.₂₅Ga₀.₇₅N, eV": {"HSE06": 395.16, "r²SCAN": 395.67, "PBEsol": 396.05}, "standard_deviation_of_their_initial_state_shifts_in_PBEsol_eV": 0.32, "slope_of_the_layer's_initial_state_shifts_along_z_in_PBEsol_eV_per_nm": 0.28, "part of the line that is screening by the other layers, in the continuum model, eV": -0.02}], "the_same_atoms_in_the_clean_stack": [{"atom": "Si220", "place": "3.1 Å into the amorphous Si₃N₄ from interface 2", "bonds_angstrom": {"N268": 1.675, "N250": 1.702, "N292": 1.71, "N249": 1.716}, "iao_charge": 1.47, "Si 2p shift, eV": {"HSE06": -1.0, "r²SCAN": -0.97, "PBEsol": -0.91}, "parts_of_PBEsol's_shift_eV": {"initial_state": -0.94, "final_state": 0.03}}, {"atom": "N250", "place": "3.8 Å into the amorphous Si₃N₄ from interface 2", "bonds_angstrom": {"Si195": 1.648, "Si232": 1.701, "Si220": 1.702}, "bond_angles_degrees": [118, 120, 123], "iao_charge": -1.16, "N 1s shift, eV": {"HSE06": -0.19, "r²SCAN": -0.15, "PBEsol": -0.16}, "parts_of_PBEsol's_shift_eV": {"initial_state": -0.99, "final_state": 0.83}}, {"atom": "Si195", "place": "3.2 Å into the amorphous Si₃N₄ from interface 2", "bonds_angstrom": {"N250": 1.648, "N259": 1.722, "N273": 1.728, "N235": 1.785}, "iao_charge": 1.48, "Si 2p shift, eV": {"HSE06": -0.65, "r²SCAN": -0.63, "PBEsol": -0.59}, "parts_of_PBEsol's_shift_eV": {"initial_state": -0.58, "final_state": -0.01}}], "with_the_defect": [{"charge": "+3", "net_spin_moment_mu_B": 0, "Fermi levels at which our DFT code's HSE06 has it lowest of the charges that stayed at the defect, in eV over the valence edge of Al₀.₂₅Ga₀.₇₅N where that layer comes nearest, in a gap of 3.72 eV": [0.0, 2.0], "place": "4.0 Å into the amorphous Si₃N₄ from interface 2", "new_bonds_angstrom": {"N7–Si196": 1.96, "Si220–N256": 1.7, "Si223–N250": 1.96}, "broken_bonds_angstrom": {"Si196–N256": 3.36}, "atoms_with_a_hole": [{"atom": "Si220", "which": "1.7 Å from the defect's centre", "place": "3.0 Å into the amorphous Si₃N₄ from interface 2", "bonds_angstrom": {"N249": 1.686, "N292": 1.69, "N256": 1.698, "N250": 1.812}, "iao_charge": 1.51, "Si 2p shift, eV": {"HSE06": 1.22, "r²SCAN": 1.17, "PBEsol": 1.13}, "parts_of_PBEsol's_shift_eV": {"initial_state": 1.16, "final_state": -0.03}, "change_eV": {"HSE06": 2.21, "r²SCAN": 2.14, "PBEsol": 2.04}, "parts_of_PBEsol's_change_eV": {"initial_state": 2.1, "final_state": -0.06}, "size_check_eV": 0.03}, {"atom": "N250", "which": "2.1 Å from the defect's centre", "place": "4.1 Å into the amorphous Si₃N₄ from interface 2", "bonds_angstrom": {"Si195": 1.781, "Si220": 1.812, "Si232": 1.847, "Si223": 1.958}, "iao_charge": -1.03, "N 1s shift, eV": {"HSE06": 2.68, "r²SCAN": 2.65, "PBEsol": 2.48}, "parts_of_PBEsol's_shift_eV": {"initial_state": 1.99, "final_state": 0.49}, "change_eV": {"HSE06": 2.87, "r²SCAN": 2.8, "PBEsol": 2.63}, "parts_of_PBEsol's_change_eV": {"initial_state": 2.98, "final_state": -0.35}, "size_check_eV": 0.02}, {"atom": "Si195", "which": "3.4 Å from the defect's centre", "place": "3.2 Å into the amorphous Si₃N₄ from interface 2", "bonds_angstrom": {"N259": 1.712, "N273": 1.742, "N235": 1.779, "N250": 1.781}, "iao_charge": 1.44, "Si 2p shift, eV": {"HSE06": 1.19, "r²SCAN": 1.15, "PBEsol": 1.09}, "parts_of_PBEsol's_shift_eV": {"initial_state": 1.21, "final_state": -0.12}, "change_eV": {"HSE06": 1.83, "r²SCAN": 1.78, "PBEsol": 1.68}, "parts_of_PBEsol's_change_eV": {"initial_state": 1.79, "final_state": -0.11}, "size_check_eV": 0.02}], "near_atoms_angstrom": {"Si220": [-1.22, 0.59, 0.98], "N256": [-1.04, -1.08, 0.75], "N250": [-0.72, 1.96, -0.1], "N270": [1.5, 0.21, -1.54], "Si222": [0.36, -1.91, 1.15], "Si223": [1.0, 1.78, -1.01], "N237": [2.0, -1.66, 0.46], "N249": [-0.82, 1.05, 2.56], "N292": [-2.86, 0.45, 0.6], "N263": [1.09, -1.05, 2.57], "Si228": [2.67, -1.0, -1.02], "N235": [1.57, 2.61, 0.39], "N267": [-0.38, -1.84, -2.43], "Si216": [-2.82, -1.25, 0.21], "Si217": [0.6, -0.53, -3.01], "H184": [2.73, 1.03, 1.7], "Si195": [-0.01, 3.33, 0.79]}, "PBEsol's initial-state changes of the near atoms' lines, with no hole, eV": {"Si220 2p": 2.1, "N256 1s": 1.26, "N250 1s": 2.98, "N270 1s": 1.75, "Si222 2p": 1.31, "Si223 2p": 1.23, "N237 1s": 1.68, "N249 1s": 1.8, "N292 1s": 1.11, "N263 1s": 1.87, "Si228 2p": 1.63, "N235 1s": 1.35, "N267 1s": 0.78, "Si216 2p": 1.37, "Si217 2p": 0.88, "Si195 2p": 1.79}}, {"charge": "+1", "net_spin_moment_mu_B": 0, "Fermi levels at which our DFT code's HSE06 has it lowest of the charges that stayed at the defect, in eV over the valence edge of Al₀.₂₅Ga₀.₇₅N where that layer comes nearest, in a gap of 3.72 eV": [2.0, 3.39], "place": "4.0 Å into the amorphous Si₃N₄ from interface 2", "new_bonds_angstrom": {"Si223–N250": 1.93}, "atoms_with_a_hole": [{"atom": "Si220", "which": "1.3 Å from the defect's centre", "place": "3.3 Å into the amorphous Si₃N₄ from interface 2", "bonds_angstrom": {"N249": 1.757, "N292": 1.761, "N250": 1.833, "Si222": 2.578}, "iao_charge": 0.91, "Si 2p shift, eV": {"HSE06": -0.42, "r²SCAN": -0.47, "PBEsol": -0.37}, "parts_of_PBEsol's_shift_eV": {"initial_state": 0.09, "final_state": -0.46}, "change_eV": {"HSE06": 0.58, "r²SCAN": 0.5, "PBEsol": 0.54}, "parts_of_PBEsol's_change_eV": {"initial_state": 1.03, "final_state": -0.49}, "size_check_eV": -0.05}, {"atom": "N250", "which": "2.1 Å from the defect's centre", "place": "4.2 Å into the amorphous Si₃N₄ from interface 2", "bonds_angstrom": {"Si195": 1.752, "Si232": 1.816, "Si220": 1.833, "Si223": 1.928}, "iao_charge": -1.02, "N 1s shift, eV": {"HSE06": 1.76, "r²SCAN": 1.74, "PBEsol": 1.61}, "parts_of_PBEsol's_shift_eV": {"initial_state": 1.11, "final_state": 0.5}, "change_eV": {"HSE06": 1.95, "r²SCAN": 1.89, "PBEsol": 1.76}, "parts_of_PBEsol's_change_eV": {"initial_state": 2.1, "final_state": -0.34}, "size_check_eV": -0.02}, {"atom": "Si195", "which": "3.4 Å from the defect's centre", "place": "3.2 Å into the amorphous Si₃N₄ from interface 2", "bonds_angstrom": {"N259": 1.703, "N273": 1.748, "N250": 1.752, "N235": 1.78}, "iao_charge": 1.45, "Si 2p shift, eV": {"HSE06": 0.41, "r²SCAN": 0.38, "PBEsol": 0.36}, "parts_of_PBEsol's_shift_eV": {"initial_state": 0.48, "final_state": -0.12}, "change_eV": {"HSE06": 1.06, "r²SCAN": 1.01, "PBEsol": 0.95}, "parts_of_PBEsol's_change_eV": {"initial_state": 1.06, "final_state": -0.11}, "size_check_eV": -0.01}], "near_atoms_angstrom": {"Si220": [-0.95, 0.46, 0.71], "N250": [-0.65, 2.03, -0.19], "Si222": [0.07, -1.89, 1.03], "N270": [1.57, 0.27, -1.61], "Si223": [1.05, 1.84, -1.07], "N237": [1.97, -1.62, 0.41], "N249": [-0.82, 0.9, 2.41], "N292": [-2.69, 0.3, 0.51], "N267": [-0.35, -1.8, -2.4], "N256": [-1.54, -1.74, 1.93], "Si228": [2.69, -0.96, -1.0], "N263": [0.91, -1.4, 2.53], "Si217": [0.64, -0.49, -3.01], "N235": [1.65, 2.67, 0.32], "Si196": [-0.55, -0.67, 3.06], "Si216": [-2.85, -1.42, 0.68], "Si195": [0.06, 3.32, 0.76]}, "PBEsol's initial-state changes of the near atoms' lines, with no hole, eV": {"Si220 2p": 1.03, "N250 1s": 2.1, "Si222 2p": 0.27, "N270 1s": 1.06, "Si223 2p": 0.54, "N237 1s": 0.47, "N249 1s": 0.64, "N292 1s": 0.6, "N267 1s": 0.4, "N256 1s": 0.4, "Si228 2p": 0.81, "N263 1s": 0.49, "Si217 2p": 0.41, "N235 1s": 0.63, "Si196 2p": 0.31, "Si216 2p": 0.32, "Si195 2p": 1.06}}, {"charge": "−1", "net_spin_moment_mu_B": 0, "Fermi levels at which our DFT code's HSE06 has it lowest of the charges that stayed at the defect, in eV over the valence edge of Al₀.₂₅Ga₀.₇₅N where that layer comes nearest, in a gap of 3.72 eV": [3.4, 3.72], "place": "4.0 Å into the amorphous Si₃N₄ from interface 2", "new_bonds_angstrom": {"H180–Si223": 1.44}, "broken_bonds_angstrom": {"N179–H180": 2.08}, "atoms_with_a_hole": [{"atom": "Si220", "which": "1.3 Å from the defect's centre", "place": "3.3 Å into the amorphous Si₃N₄ from interface 2", "bonds_angstrom": {"N250": 1.727, "N292": 1.768, "N249": 1.773, "Si222": 2.637}, "iao_charge": 0.98, "Si 2p shift, eV": {"HSE06": -1.55, "r²SCAN": -1.58, "PBEsol": -1.42}, "parts_of_PBEsol's_shift_eV": {"initial_state": -0.96, "final_state": -0.46}, "change_eV": {"HSE06": -0.55, "r²SCAN": -0.61, "PBEsol": -0.51}, "parts_of_PBEsol's_change_eV": {"initial_state": -0.02, "final_state": -0.49}, "size_check_eV": -0.01}, {"atom": "N250", "which": "2.3 Å from the defect's centre", "place": "3.9 Å into the amorphous Si₃N₄ from interface 2", "bonds_angstrom": {"Si195": 1.659, "Si232": 1.707, "Si220": 1.727}, "bond_angles_degrees": [115, 120, 123], "iao_charge": -1.14, "N 1s shift, eV": {"HSE06": -0.68, "r²SCAN": -0.63, "PBEsol": -0.65}, "parts_of_PBEsol's_shift_eV": {"initial_state": -1.35, "final_state": 0.7}, "change_eV": {"HSE06": -0.49, "r²SCAN": -0.48, "PBEsol": -0.49}, "parts_of_PBEsol's_change_eV": {"initial_state": -0.36, "final_state": -0.13}, "size_check_eV": 0.0}, {"atom": "Si195", "which": "3.4 Å from the defect's centre", "place": "3.3 Å into the amorphous Si₃N₄ from interface 2", "bonds_angstrom": {"N250": 1.659, "N235": 1.749, "N259": 1.75, "N273": 1.761}, "iao_charge": 1.46, "Si 2p shift, eV": {"HSE06": -0.9, "r²SCAN": -0.89, "PBEsol": -0.85}, "parts_of_PBEsol's_shift_eV": {"initial_state": -0.82, "final_state": -0.03}, "change_eV": {"HSE06": -0.26, "r²SCAN": -0.26, "PBEsol": -0.27}, "parts_of_PBEsol's_change_eV": {"initial_state": -0.24, "final_state": -0.03}, "size_check_eV": -0.06}], "near_atoms_angstrom": {"Si220": [-0.99, 0.55, 0.7], "Si222": [0.05, -1.85, 0.99], "N270": [1.63, 0.24, -1.66], "N250": [-0.95, 2.14, 0.02], "N237": [1.98, -1.62, 0.39], "N249": [-0.83, 0.89, 2.43], "N292": [-2.73, 0.29, 0.54], "N263": [0.91, -1.4, 2.52], "Si223": [1.84, 1.98, -1.37], "N267": [-0.35, -1.8, -2.42], "N256": [-1.55, -1.75, 1.94], "Si228": [2.72, -0.96, -1.02], "Si217": [0.66, -0.48, -2.98], "N235": [1.59, 2.66, 0.22], "Si196": [-0.56, -0.68, 3.04], "Si216": [-2.85, -1.41, 0.69], "Si195": [0.03, 3.31, 0.68]}, "PBEsol's initial-state changes of the near atoms' lines, with no hole, eV": {"Si220 2p": -0.02, "Si222 2p": -0.46, "N270 1s": -0.16, "N250 1s": -0.36, "N237 1s": -0.24, "N249 1s": -0.23, "N292 1s": -0.31, "N263 1s": -0.19, "Si223 2p": -1.54, "N267 1s": -0.23, "N256 1s": -0.35, "Si228 2p": -0.07, "Si217 2p": -0.32, "N235 1s": -0.46, "Si196 2p": -0.44, "Si216 2p": -0.44, "Si195 2p": -0.24}}], "agreement_of_the_functionals_on_the_changes": {"margin": 0.1, "all methods": {"on_each_atom's_sign": {"agree": 9, "disagree": 0}, "on_each_pair's_order": {"agree": 34, "disagree": 0, "too_close_to_tell": 2}}, "r²SCAN against HSE06": {"on_each_atom's_sign": {"agree": 9, "disagree": 0}, "on_each_pair's_order": {"agree": 35, "disagree": 0, "too_close_to_tell": 1}, "mean_difference": -0.0478, "mean_absolute_difference_as_percent_of_the_mean_size": 3.8, "mean_absolute_difference_in_changes_between_atoms_as_percent_of_their_mean_size": 2.3}, "PBEsol against HSE06": {"on_each_atom's_sign": {"agree": 9, "disagree": 0}, "on_each_pair's_order": {"agree": 34, "disagree": 0, "too_close_to_tell": 2}, "mean_difference": -0.0967, "mean_absolute_difference_as_percent_of_the_mean_size": 8.1, "mean_absolute_difference_in_changes_between_atoms_as_percent_of_their_mean_size": 7.7}}, "median minutes for one hole on 32 CPUs, with each functional starting from the last one's orbitals": {"PBEsol": 4.4, "r²SCAN": 5.2, "HSE06": 40.5}, "run_times": ["single points of the ground state in VASP, in PBEsol, then r²SCAN, then HSE06, 4 runs (291 to 292 atoms): 3,664 to 5,208 s each on 32 vCPUs (AMD EPYC).", "single points with a core hole in VASP, in PBEsol, then r²SCAN, then HSE06, 19 runs (291 to 292 atoms): 1,884 to 4,332 s each on 32 vCPUs (AMD EPYC, Intel Xeon)."]}